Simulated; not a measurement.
{"formula": "Mg14CuSn", "space_group": "P-6m2", "property": "electric field gradients and quadrupole couplings", "method": {"name": "r²SCAN", "program": "dft", "known_error": "In our tests on 74 crystals, 83 quadrupole couplings of various elements lay typically 10% from the measured ones, and within 25% four times in five, though small ones can be far off."}, "notes": ["The gradients are for atoms at rest. Vzz is the tensor's principal value of largest size. A coupling is the size of eQVzz/h, for the isotope's tabulated quadrupole moment Q (Stone, IAEA, INDC(NDS)-0833, 2021). A site's number counts its element's sites in the structure's order.", "Spin–orbit coupling is left out, which can move the gradients at and beside Sn. In our tests it moved some heavy elements' by next to nothing, and Bi's in Bi₂Se₃ by over half."], "caution": "Some of these results are doubtful; see the notes after them.", "structure": {"cell": {"a": 6.266, "c": 10.124}, "sites": [["Mg", "2g", 0, 0, 0.2511], ["Mg", "3j", 0.8353, 0.1647, 0], ["Mg", "3k", 0.8329, 0.1671, 0.5], ["Mg", "6n", 0.4975, 0.5025, 0.2395], ["Cu", "1c", "1/3", "2/3", 0], ["Sn", "1d", "1/3", "2/3", 0.5]], "relaxed_in": "r²SCAN", "starting_structure": "a calculated one from the Alexandria database"}, "values": {"sites": {"Mg1": {"Vzz_1e21_V_per_m2": 0.03}, "Mg2": {"Vzz_1e21_V_per_m2": -0.18, "asymmetry": 0.63, "isotope": "25Mg", "quadrupole_coupling_size_MHz": 0.854, "highest_NQR_line_MHz": 0.24}, "Mg3": {"Vzz_1e21_V_per_m2": 0.49, "asymmetry": 0.72, "isotope": "25Mg", "quadrupole_coupling_size_MHz": 2.34, "highest_NQR_line_MHz": 0.648}, "Mg4": {"Vzz_1e21_V_per_m2": 0.39, "asymmetry": 0.08, "isotope": "25Mg", "quadrupole_coupling_size_MHz": 1.88, "highest_NQR_line_MHz": 0.565}, "Cu": {"Vzz_1e21_V_per_m2": -0.05, "asymmetry": 0.0, "Vzz_axis": "along c", "isotope": "63Cu", "quadrupole_coupling_size_MHz": 0.241, "highest_NQR_line_MHz": 0.12}, "Sn": {"Vzz_1e21_V_per_m2": 2.98, "asymmetry": 0.0}}}, "ground_state": {"method": "r²SCAN", "program": "dft", "energy_above_hull_meV_per_atom": 69, "magnetic_order": "none"}, "notes_on_the_results": {"notes": ["By Löwdin's projections, Cu's d orbitals hold 9.86 electrons, and dxy + dx²−y² − (dxz + dyz)/2 − dz² is +0.01, with z along the axis of Vzz. These counts move charge from anions to cations, so they compare only between sites with like neighbours, and to about 0.03 electron. A positive imbalance makes Vzz more positive, but uneven p orbitals, which aren't counted, often outweigh it.", "At Mg1, Mg2, Mg3, Mg4 and Sn, a coarser mesh of k-points may change the gradient by up to a quarter, or by 0.04 × 10²¹ V/m² where it is small.", "At Mg1 the asymmetry comes out as 0.00, and 25Mg's coupling and highest NQR line as 0.127 and 0.038 MHz. Only Vzz is given as a value, and it shows only that the gradient is near zero, since in a metal so small a one may be mostly the k-mesh's noise.", "The remaining notes are on the crystal's structure and ground state.", "Learned potentials relaxed some other structures of this formula and put them higher, and DFT didn't calculate them, so one may still be lower."]}, "run_times": {"this_property": ["r²SCAN single point with electric field gradients (16 atoms, 700 k-points): 17 s on 16 vCPUs (AMD EPYC).", "r²SCAN single point with electric field gradients (16 atoms, 320 k-points): 36 s on 4 vCPUs (Intel Xeon).", "r²SCAN single point (16 atoms, 847 k-points): 27 s on 16 vCPUs (AMD EPYC).", "Together these used 14 vCPU-minutes."]}}